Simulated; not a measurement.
{"formula": "CaCoF4", "space_group": "Cmmm", "property": "magnetic ground state among collinear orders", "method": {"name": "r²SCAN+U (U = 2.3 eV on Co)", "program": "dft", "known_error": "On oxides and halides with a U in our tests, it told rightly whether a magnet has a net moment or is an antiferromagnet in 158 of 184, missed measured ordered moments by 0.3 μB on average, and gave an order to 10 of 11 that really have none. Its competing phases and elements may have used any of our builds. Put on one zero, their energies agreed within 0.13 meV per atom in nine of ten, but about one magnetic run in fifty ended in another state."}, "notes": ["The moments are spins alone, and a site's is that within a sphere whose radius is about 0.4 of its atom's shortest bond.", "In our tests on five chlorides and bromides, the gap in r²SCAN with a U was up to 1.5 eV too narrow. We have tested no fluoride, whose gap may be several eV too narrow."], "caution": "Some of these results are doubtful; see the notes after them.", "values": {"magnetic_order": "antiferromagnetic", "kind_of_order_is_decided_in_this_method": true, "net_moment_μB_per_formula_unit": 0.0, "site_moments_μB": {"Co": [2.64, -2.64]}, "list_of_orders": [{"order": "the ground state's order (spins opposed in all of the Co–Co pairs at 3.37 Å and half at 4.93 Å)", "energy_meV_per_magnetic_atom": -2.2}, {"order": "spins opposed in all of the Co–Co pairs at 3.37 Å and none at 4.93 Å", "energy_meV_per_magnetic_atom": -2.1}, {"order": "spins opposed in all of the Co–Co pairs at 3.37 Å and all at 4.93 Å", "energy_meV_per_magnetic_atom": -2.0}, {"order": "spins opposed in half of the Co–Co pairs at 3.37 Å and none at 4.93 Å", "energy_meV_per_magnetic_atom": -1.1}, {"order": "parallel spins", "energy_meV_per_magnetic_atom": 0}]}, "structure": {"cell": {"a": 6.916, "b": 7.024, "c": 3.376}, "sites": [["Ca", "2a", 0, 0, 0], ["Co", "2c", 0.5, 0, 0.5], ["F", "4h", 0.211, 0, 0.5], ["F", "4i", 0, 0.3202, 0]], "relaxed_in": "r²SCAN+U (U = 2.3 eV on Co)", "starting_structure": "a calculated one from the Open Quantum Materials Database"}, "ground_state": {"method": "r²SCAN+U", "program": "dft", "energy_above_hull_meV_per_atom": 61}, "notes_on_the_results": {"notes": ["By their coarse meshes of k-points, the list's energies can be several meV off.", "The crystal's relaxation began in space group C2/m with 6 atoms in the primitive cell, and ended within 0.03 Å of the higher symmetry of space group Cmmm.", "Another structure of this formula, one from Alexandria in space group I4_1/a, lies 37 meV per atom below the crystal.", "Spins are opposed in all of the Co–Co pairs at 3.38 Å. The spins form alternating (111) layers, 2.8 Å apart.", "This is the lowest state found from nine collinear starts. The list's distances and energies, per Co, are from rougher runs with fewer k-points, on the structure relaxed from parallel spins. With the two compared states relaxed and with the full k-points, this state lies 2.2 meV per Co below parallel spins. The list leaves out further states, from −1.1 up.", "The electrons with a U may settle in several states, and this is the lowest that a search found in this cell."]}}